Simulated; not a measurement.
{"formula": "Ca2La2RhPt2", "space_group": "C2/m", "property": "relaxed structure and formation energy", "method": {"name": "r²SCAN", "program": "our DFT code", "known_error": "On alloys and other crystals with few anions or none in our tests, it missed measured formation enthalpies by 0.05 eV per atom and volumes by 1.5% on average. Its competing phases and elements may have used any of our builds. Put on one zero, their energies agreed within 0.13 meV per atom in nine of ten, but about one magnetic run in fifty ended in another state."}, "notes": ["A learned potential took the relaxation's first steps, and DFT finished it. No distortion of lower symmetry was looked for, except any that an order of spins or orbitals brings, so the crystal may be unstable against one.", "The values with spin–orbit coupling rest on a further run, with no atom moved. All the others leave it out. In our tests on six compounds, our DFT code and VASP differed by 0.01 eV per atom on average in the coupling's effect on the formation energy.", "The hull is built from a list of measured and predicted phases of these elements, in the same method. Most of those were relaxed by a learned potential and then loosely by DFT, which in a few left the potential's cell as it was.", "In our tests the cohesive energies of 22 transition metals missed by 0.4 eV per atom on average, and a compound carries its elements' errors in proportion.", "The states at the Fermi level are averaged over about 0.1 eV.", "The formation energy is relative to fcc Ca, double hcp La, fcc Rh and fcc Pt.", "Our list of phases has no other structure of this formula, so none was compared."], "structure": {"cell": {"a": 14.47, "b": 3.9, "c": 7.683, "beta": 115.96}, "sites": [["Ca", "4i", 0.2187, 0, 0.2821], ["La", "4i", 0.4698, 0, 0.2353], ["Rh", "2a", 0, 0, 0], ["Pt", "4i", 0.1108, 0, 0.5433]], "relaxed_in": "r²SCAN", "before_relaxation": {"source": "a calculated one from the Alexandria database", "space_group": "C2/m", "cell": {"a": 14.584, "b": 3.892, "c": 7.719, "beta": 116.1}, "sites": [["Ca", "4i", 0.2171, 0, 0.2798], ["La", "4i", 0.4689, 0, 0.2376], ["Rh", "2a", 0, 0, 0], ["Pt", "4i", 0.1113, 0, 0.5433]]}}, "values": {"formation_energy_eV_per_atom": -0.857, "energy_above_hull_meV_per_atom": 90, "cohesive_energy_eV_per_atom": 4.98, "band_gap_eV": 0.0, "states_at_fermi_level_per_eV_per_atom": 0.6, "unenhanced_sommerfeld_coefficient_mJ_per_K2_per_mol_of_atoms": 1.42, "density_g_per_cm3": 7.25, "volume_Å3_per_atom": 27.85, "magnetic_order": "none", "formation_energy_with_spin_orbit_eV_per_atom": -0.826, "band_gap_with_spin_orbit_eV": 0.0, "states_at_fermi_level_with_spin_orbit_per_eV_per_atom": 0.59, "dimensions_of_bonding": 3, "is_polar": false, "nearest_neighbours_Å": {"La–Rh": 2.82, "Ca–Rh": 2.95, "Ca–Pt": 2.96}, "neighbours": {"Ca": "1 Rh at 2.95 Å, 3 Pt (2 at 2.96 and 1 at 3.03 Å), 2 Ca at 3.63 Å and 1 La at 3.80 Å", "La": "2 Rh at 2.82 Å, 4 Pt (2 at 3.06 and 2 at 3.13 Å), 1 La at 3.77 Å and 1 Ca at 3.80 Å", "Rh": "4 La at 2.82 Å and 2 Ca at 2.95 Å", "Pt": "3 Ca (2 at 2.96 and 1 at 3.03 Å), 1 Pt at 2.98 Å and 4 La (2 at 3.06 and 2 at 3.13 Å)"}, "shortest_distances_of_other_pairs_Å": {"Rh–Pt": 3.76, "Rh–Rh": 3.9}, "lowest_mixture_of_other_formulas": [{"formula": "Ca7Pt3", "space_group": "Pnma", "share_of_atoms": 0.286, "formation_energy_eV_per_atom": -0.769, "structure_is_by_analogy": true}, {"formula": "LaRh", "space_group": "P6_3/mmc", "share_of_atoms": 0.286, "formation_energy_eV_per_atom": -0.812, "structure_is_from": "Alexandria"}, {"formula": "Ca3La2Pt4", "space_group": "P2_1/c", "share_of_atoms": 0.257, "formation_energy_eV_per_atom": -1.076, "structure_is_from": "Alexandria"}, {"formula": "LaPt", "space_group": "Cmcm", "share_of_atoms": 0.171, "formation_energy_eV_per_atom": -1.273, "structure_is_from": "the Materials Project"}], "energy_above_that_mixture_meV_per_atom": 90}, "notes_on_the_results": {"notes": ["No lower state came from starting with parallel spins."]}, "run_times": {"relaxation_and_ground_state": ["The learned potential PET-MAD, first guess at the structure, which DFT may not use (7 atoms): 8 s on 4 vCPUs (AMD EPYC).", "Our DFT code, r²SCAN single point, 4 runs (7 atoms): from 18 s (200 k-points, light settings) to 40 s (200 k-points, spin-polarised, light settings) on 4 vCPUs (Intel Xeon), summing to 2.0 min.", "Our DFT code, r²SCAN single point (7 atoms, 525 k-points): 15 s on 16 vCPUs (Intel Xeon).", "Our DFT code, r²SCAN relaxation (7 atoms, 200 k-points, 5 steps): 9 s on 16 vCPUs (Intel Xeon).", "Our DFT code, r²SCAN single point with band energies (7 atoms, 225 k-points, bands at 314 k-points): 17 s on 16 vCPUs (Intel Xeon).", "Our DFT code, r²SCAN single point with density of states (7 atoms, 108 k-points, 864-point k-mesh for the density of states): 12 s on 16 vCPUs (Intel Xeon).", "Our DFT code, r²SCAN+SOC single point with density of states (7 atoms, 108 k-points, 864-point k-mesh for the density of states): 67 s on 16 vCPUs (Intel Xeon).", "Together these used 41 vCPU-minutes."]}}